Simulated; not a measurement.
{"formula": "AgAuZn4", "space_group": "C2/m", "property": "Mössbauer parameters", "of": {"nucleus": "197Au"}, "method": {"name": "r²SCAN", "program": "dft", "known_error": "Those of linear gold(I) were 11 to 38% too small, and those of square-planar gold(III) up to 1.9 mm/s off, most of all where the measured one is near zero."}, "notes": ["Spin–orbit coupling is left out, which can move the gradients at and beside Au. In our tests it moved some heavy elements' by next to nothing, and Bi's in Bi₂Se₃ by over half."], "structure": {"cell": {"a": 4.561, "b": 8.645, "c": 4.591, "beta": 94.33}, "sites": [["Ag", "2a", 0, 0, 0], ["Au", "2d", 0, 0.5, 0.5], ["Zn", "4g", 0, 0.329, 0], ["Zn", "4h", 0, 0.1709, 0.5]], "relaxed_in": "r²SCAN", "starting_structure": "a calculated one from the Alexandria database"}, "values": {"sites": {"Au": {"isomer_shift_mm_per_s": null, "quadrupole_splitting_mm_per_s": -0.98, "Vzz_1e21_V_per_m2": -9.16, "asymmetry": 0.28, "Vzz_axis": "along b (towards a neighbouring Zn)"}}}, "ground_state": {"method": "r²SCAN", "program": "dft", "energy_above_hull_meV_per_atom": 40, "magnetic_order": "none"}, "notes_on_the_results": {"notes": ["The parameters are for atoms at rest. Velocities are for the γ ray of 77.3 keV. The splitting has the sign of eQVzz, for the ground level's tabulated quadrupole moment Q of +547 mb (Stone, IAEA, INDC(NDS)-0833, 2021).", "At Au the isomer shift comes out as +2.21 mm/s.", "By Löwdin's projections in the DFT code, Au's d orbitals hold 9.77 electrons, and dxy + dx²−y² − (dxz + dyz)/2 − dz² is +0.01, with z along the axis of Vzz. These counts move charge from anions to cations, so they compare only between sites with like neighbours, and to about 0.03 electron. A positive imbalance makes Vzz more positive, but uneven p orbitals, which aren't counted, often outweigh it.", "The isomer shift is against a source in Pt, from the density at the nucleus by a straight line that is fitted to the measured shifts of 12 sites. It misses those by nearly a fifth of their range, so the shift isn't given as a value.", "The remaining notes are on the crystal's structure and ground state.", "The crystal's relaxation began in space group P-1 with 6 atoms in the primitive cell, and ended within 0.03 Å of the higher symmetry of space group C2/m."]}, "run_times": {"this_property": ["r²SCAN single point with electric field gradients (6 atoms, 4,760 k-points): 38 s on 16 vCPUs (Intel Xeon).", "r²SCAN single point with electric field gradients on a coarser k-mesh as a check (6 atoms, 2,288 k-points): 2.4 min on 4 vCPUs (Intel Xeon).", "r²SCAN single point (6 atoms, 1,080 k-points): 19 s on 16 vCPUs (AMD EPYC).", "Together these used 25 vCPU-minutes."]}}